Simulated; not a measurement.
{"formula": "Sr2AgN", "space_group": "Cmcm", "property": "band gap", "method": {"name": "HSE06, without phonons or spin–orbit coupling", "program": "dft", "known_error": "In our tests HSE06 closed several narrow gaps, of up to 0.3 eV, and an optical one of 0.75 eV. A zero can also be false where the real crystal has a lower symmetry."}, "notes": ["The calculation keeps the crystal's symmetry, so it could miss a gap that needs orbitals or charges to order, or atoms to pair."], "caution": "The crystal's structure or ground state is in some doubt; see the notes after the results.", "structure": {"cell": {"a": 3.781, "b": 19.47, "c": 5.261}, "sites": [["Sr", "4c", 0, 0.1046, 0.25], ["Sr", "4c", 0, 0.2848, 0.25], ["Ag", "4c", 0, 0.4653, 0.25], ["N", "4c", 0, 0.6932, 0.25]], "relaxed_in": "r²SCAN", "starting_structure": "a calculated one from the Open Quantum Materials Database"}, "values": {"band_gap_eV": 0.0}, "ground_state": {"method": "r²SCAN", "program": "dft", "energy_above_hull_meV_per_atom": 10, "band_gap_eV": 0.0, "magnetic_order": "none"}, "notes_on_the_results": {"notes": ["The valence and conduction bands overlap, by at least 0.15 eV.", "The remaining notes are on the crystal's structure and ground state.", "The ground state's bands, in r²SCAN, touch or overlap only slightly, and that functional can close a real gap."]}, "run_times": {"this_property": ["HSE06 single point with band energies (8 atoms, 100 k-points, bands at 7 k-points): 2.4 min on 16 vCPUs (AMD EPYC).", "HSE06 single point (8 atoms, 100 k-points): 52 s on 16 vCPUs (AMD EPYC).", "Together these used 51 vCPU-minutes."]}}